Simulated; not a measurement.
{"formula": "CoSn(SO4)2", "space_group": "P-1", "property": "orbital make-up of the electronic states", "method": {"name": "r²SCAN+U (U = 2.3 eV on Co), with Löwdin's projections of the states", "program": "our DFT code", "known_error": "In our tests on eleven compounds of Cr to Ni, VASP's U, which acts on other orbitals than our DFT code's, gave the d states 1 to 9 points more of the valence edge, in one made the lowest empty state another band's, and moved the d states' centre up by up to 0.4 eV and the anion's p down by up to 0.6 in the five where those were compared, while another choice of orbitals often changes a share by 10 to 60% of itself."}, "notes": ["Our DFT code projects the states on free atoms' orbitals, made orthogonal by Löwdin's method, and our own script averages over energy, so counts and shares are approximate.", "A shell's centre is the mean energy of the middle 80% of its filled states, over all its element's atoms, and its marks are the means around their 10% and 90% points. Its count includes its share of the bonds, so a formally empty shell has one too.", "What a shell has below the lowest energy that is counted, as in the 2s bands of N, O and F, is left out, so its count can be short.", "Energies are from the valence-band top, and states are counted down to −12 eV, or −17 for Sn 5s. A shell may have gaps between its marks, so its centre is a mean and needn't be a level. Weight in a distant band can pull a mark far out, and the centre too.", "The U lowers the filled states of the shell that it acts on and raises the empty ones, so these figures depend on its size.", "The shares of the highest filled and the lowest empty state are means over any states that are degenerate with them. Those within 0.3 eV can differ, since a flatter band nearby can outweigh that state.", "The rest of the states lies in shells that aren't named, such as most elements' outer s, or in no orbital, as between the atoms. Most metals' empty p shells aren't projected on, so their neighbours' counts and shares take in part of that weight.", "These states are calculated without spin–orbit coupling, which would split Sn 5p.", "The remaining notes are on the crystal's structure and ground state.", "The crystal's structure is within 0.1 Å of space group C2/m.", "In our tests on oxides, the gap in r²SCAN with a U missed measured ones by 0.5 eV on average, and was about as often too wide as too narrow.", "r²SCAN+U can choose the wrong magnetic order, or give one to a crystal that really has none.", "With a U, an order of the d orbitals can distort a crystal far more than it really does."], "caution": "The crystal's structure or ground state is in some doubt; see the notes after the results.", "values": {"filled_shells": {"Co 3d": {"electrons_per_atom": 7.2, "centre_eV": -2.46, "lower_mark_eV": -5.4, "upper_mark_eV": -0.4}, "Sn 5s": {"electrons_per_atom": 1.9, "centre_eV": -3.49, "lower_mark_eV": -7.9, "upper_mark_eV": -0.3}, "Sn 5p": {"electrons_per_atom": 0.8, "centre_eV": -5.04, "lower_mark_eV": -9.1, "upper_mark_eV": -2.3}, "S 3p": {"electrons_per_atom": 1.2, "centre_eV": -7.02, "lower_mark_eV": -7.8, "upper_mark_eV": -4.1}, "O 2p": {"electrons_per_atom": 4.9, "centre_eV": -3.82, "lower_mark_eV": -7.9, "upper_mark_eV": -1.1}}, "shares_within_0.3_eV_of_the_valence_band_top_percent": {"O 2p": 42, "Co 3d": 37, "Sn 5s": 18, "the rest": 3}, "shares_within_0.3_eV_of_the_conduction_band_bottom_percent": {"Co 3d": 95, "O 2p": 3, "S 3p": 1, "the rest": 1}, "shares_of_the_highest_filled_state_percent": {"O 2p": 43, "Co 3d": 33, "Sn 5s": 21, "the rest": 3}, "shares_of_the_lowest_empty_state_percent": {"Co 3d": 95, "O 2p": 3, "S 3p": 1, "Sn 5p": 1, "the rest": 1}}, "structure": {"cell": {"a": 4.807, "b": 4.83, "c": 7.403, "alpha": 87.06, "beta": 86.69, "gamma": 65.9}, "sites": [["Co", "1a", 0, 0, 0], ["Sn", "1b", 0, 0, 0.5], ["S", "2i", 0.3674, 0.3687, 0.7787], ["O", "2i", 0.237, 0.7078, 0.7876], ["O", "2i", 0.2472, 0.2459, 0.9327], ["O", "2i", 0.2934, 0.7509, 0.2123], ["O", "2i", 0.2984, 0.2942, 0.6001]], "relaxed_in": "r²SCAN+U (U = 2.3 eV on Co)", "starting_structure": "a calculated one from the Alexandria database"}, "ground_state": {"method": "r²SCAN+U", "program": "our DFT code", "energy_above_hull_meV_per_atom": 49, "magnetic_order": "antiferromagnetic"}, "notes_on_the_results": {"notes": ["The remaining notes are on the crystal's structure and ground state.", "The crystal's relaxation began in space group C2/m with 12 atoms in the primitive cell, and didn't keep that symmetry.", "The electrons with a U may settle in several states, and this is the lowest that a search found in this cell."]}, "run_times": {"this_property": ["Our DFT code, r²SCAN+U single point with density of states (24 atoms, 96 k-points, 768-point k-mesh for the density of states, spin-polarised): 2.0 min on 16 vCPUs (AMD EPYC)."]}}